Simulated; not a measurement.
{"formula": "Cs2RbSn2I7", "space_group": "I4/mmm", "property": "relaxed structure and formation energy", "method": {"name": "r²SCAN+rVV10", "program": "our DFT code"}, "notes": ["A learned potential took the relaxation's first steps, and DFT finished it. No distortion of lower symmetry was looked for, except any that an order of spins or orbitals brings, so the crystal may be unstable against one.", "The values with spin–orbit coupling rest on a further run, with no atom moved. All the others leave it out. In our tests on six compounds, our DFT code and VASP differed by 0.01 eV per atom on average in the coupling's effect on the formation energy.", "The hull is built from a list of measured and predicted phases of these elements, in the same method. Most of those were relaxed by a learned potential and then loosely by DFT, which in a few left the potential's cell as it was.", "A label such as I1 counts that element's sites, in the structure's order.", "The formation energy is relative to bcc Cs, bcc Rb, grey Sn and solid I₂.", "Our list of phases has no other structure of this formula, so none was compared.", "With spin–orbit coupling a gap in r²SCAN+rVV10 is usually too narrow, so it needn't be nearer the real one than the gap without."], "caution": "Some of these results are doubtful; see the notes after them.", "values": {"formation_energy_eV_per_atom": -1.132, "energy_above_hull_meV_per_atom": 46, "cohesive_energy_eV_per_atom": 2.76, "band_gap_eV": 0.85, "gap_is_direct": true, "least_direct_gap_eV": 0.85, "density_g_per_cm3": 4.2, "volume_Å3_per_atom": 48.65, "magnetic_order": "none", "formation_energy_with_spin_orbit_eV_per_atom": -1.116, "band_gap_with_spin_orbit_eV": 0.62, "least_direct_gap_with_spin_orbit_eV": 0.62, "dimensions_of_bonding": 3, "is_polar": false, "nearest_neighbours_Å": {"Sn–I": 3.07, "Cs–I": 3.78, "Rb–I": 4.24}, "neighbours": {"Cs": "9 I (1 at 3.78, 4 at 4.00 and 4 at 4.40 Å)", "Rb": "12 I (8 at 4.24 and 4 at 4.34 Å) [RbI₁₂ cuboctahedron]", "Sn": "6 I (4 at 3.07, 1 at 3.09 and 1 at 3.15 Å) [SnI₆ octahedron, angles 86 to 94°]", "I1": "2 Sn at 3.15 Å (180° apart) and 4 Rb at 4.34 Å", "I2": "1 Sn at 3.09 Å and 5 Cs (1 at 3.78 and 4 at 4.40 Å)", "I3": "2 Sn at 3.07 Å (172° apart), 2 Cs at 4.00 Å and 2 Rb at 4.24 Å"}, "lowest_mixture_of_other_formulas": [{"formula": "CsSnI3", "space_group": "Pnma", "share_of_atoms": 0.729, "formation_energy_eV_per_atom": -1.071, "structure_is_from": "the Materials Project"}, {"formula": "Rb4SnI6", "space_group": "R-3c", "share_of_atoms": 0.229, "formation_energy_eV_per_atom": -1.405, "structure_is_from": "Alexandria"}, {"formula": "CsI", "space_group": "Pm-3m", "share_of_atoms": 0.042, "formation_energy_eV_per_atom": -1.802, "structure_is_from": "the Materials Project"}], "energy_above_that_mixture_meV_per_atom": 46}, "structure": {"cell": {"a": 6.133, "c": 31.04}, "sites": [["Cs", "4e", 0, 0, 0.1774], ["Rb", "2a", 0, 0, 0], ["Sn", "4e", 0, 0, 0.3987], ["I", "2b", 0, 0, 0.5], ["I", "4e", 0, 0, 0.2993], ["I", "8g", 0, 0.5, 0.0945]], "relaxed_in": "r²SCAN+rVV10", "before_relaxation": {"source": "a calculated one from the Alexandria database", "space_group": "I4/mmm", "cell": {"a": 6.264, "c": 31.681}, "sites": [["Cs", "4e", 0, 0, 0.1787], ["Rb", "2a", 0, 0, 0], ["Sn", "4e", 0, 0, 0.3993], ["I", "2b", 0, 0, 0.5], ["I", "4e", 0, 0, 0.3008], ["I", "8g", 0, 0.5, 0.0955]]}}, "notes_on_the_results": {"notes": ["Through its 6 I, Sn shares corners with 5 Sn (Sn–I–Sn 172 to 180°). That count leaves out Cs and Rb.", "No moments survive from a start with parallel spins.", "The band gap is direct, at the zone-boundary point k = (0.5, 0.5, 0). Here k is in the reciprocal axes of the conventional cell.", "At its size, the gap in r²SCAN+rVV10 is typically 20 to 40% too narrow, by our tests, and can be under half the real one."], "on_the_method": {"known_error": "On compounds with a large volume per atom in our tests, it missed measured formation enthalpies by 0.06 eV per atom and volumes by 1.7% on average. Its competing phases and elements may have used any of our builds. Put on one zero, their energies agreed within 0.13 meV per atom in nine of ten, but about one magnetic run in fifty ended in another state."}}, "run_times": {"relaxation_and_ground_state": ["The learned potential PET-MAD, first guess at the structure, which DFT may not use (12 atoms): 13 s on 4 vCPUs (Intel Xeon).", "Our DFT code, r²SCAN+rVV10 single point, 2 runs (12 atoms, 25 k-points): 19 s and 38 s (spin-polarised) on 4 vCPUs (Intel Xeon).", "Our DFT code, r²SCAN+rVV10 relaxation, 2 runs (12 atoms): 15 s (25 k-points, 6 steps) and 17 s (72 k-points, 4 steps) on 16 vCPUs (Intel Xeon).", "Our DFT code, r²SCAN+rVV10 single point with band energies, 2 runs (12 atoms, 49 k-points): 17 s (bands at 49 k-points) and 19 s (bands at 23 k-points) on 16 vCPUs (Intel Xeon).", "Our DFT code, r²SCAN+rVV10 single point with band energies, 2 runs (12 atoms, 49 k-points): 30 s (bands at 5 k-points) and 31 s (bands at 7 k-points) on 4 vCPUs (Intel Xeon).", "Our DFT code, r²SCAN+rVV10+SOC single point with band energies, 2 runs (12 atoms, 25 k-points): 10 s (bands at 7 k-points) and 26 s (with a search for the band edges over many further k-points) on 16 vCPUs.", "Together these used 36 vCPU-minutes."]}}